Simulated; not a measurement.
{"formula": "La2CeCuS5", "space_group": "Cmc2_1", "property": "magnetic ground state among collinear orders", "method": {"name": "r²SCAN", "program": "dft", "known_error": "On compounds of Ce, Yb and the actinides in our tests, it told rightly whether a magnet has a net moment or is an antiferromagnet in 29 of 41, and gave moments to 30 of 43 that have no magnetic order. Its competing phases and elements may have used any of our builds. Put on one zero, their energies agreed within 0.13 meV per atom in nine of ten, but about one magnetic run in fifty ended in another state."}, "notes": ["The moments are spins alone, and a site's is that within a sphere whose radius is about 0.4 of its atom's shortest bond.", "The polarisation is averaged over about 0.1 eV.", "r²SCAN leaves the 4f electron of trivalent Ce at the Fermi level, which can make an insulator a metal. A partly filled 4f shell has several states in r²SCAN, and a calculation can end in one that is up to 0.1 eV per atom above the lowest.", "r²SCAN can give a metal moments that are too large, or that the real one lacks, and can choose the wrong order.", "The moment on Ce is the spin alone, without the orbital moment, which opposes the spin and is usually larger."], "caution": "Some of these results are doubtful; see the notes after them.", "structure": {"cell": {"a": 4.012, "b": 16.764, "c": 12.24}, "sites": [["La", "4a", 0, 0.1123, 0], ["La", "4a", 0, 0.1203, 0.3448], ["Ce", "4a", 0, 0.1765, 0.6635], ["Cu", "4a", 0, 0.4537, 0.2733], ["S", "4a", 0, 0.0121, 0.6875], ["S", "4a", 0, 0.2972, 0.0007], ["S", "4a", 0, 0.3192, 0.3292], ["S", "4a", 0, 0.3442, 0.6723], ["S", "4a", 0, 0.4904, 0.9428]], "relaxed_in": "r²SCAN", "starting_structure": "a calculated one from the Alexandria database"}, "values": {"magnetic_order": "ferromagnetic", "kind_of_order_is_decided_in_this_method": false, "net_moment_μB_per_formula_unit": 0.94, "magnetisation_T": 0.053, "site_moments_μB": {"Ce": 0.93}, "spin_polarisation_at_fermi_level_percent": 85, "list_of_orders": [{"order": "spins opposed in none of the Ce–Ce pairs at 4.01 Å, none at 6.90 Å and all at 8.51 Å", "energy_meV_per_magnetic_atom": -88}, {"order": "spins opposed in none of the Ce–Ce pairs at 4.01 Å, all at 6.90 Å and none at 8.51 Å", "energy_meV_per_magnetic_atom": -87}, {"order": "spins opposed in all of the Ce–Ce pairs at 4.01 Å, half at 6.90 Å and none at 8.51 Å", "energy_meV_per_magnetic_atom": -87}, {"order": "spins opposed in all of the Ce–Ce pairs at 4.01 Å, half at 6.90 Å and half at 8.51 Å", "energy_meV_per_magnetic_atom": -87}, {"order": "parallel spins", "energy_meV_per_magnetic_atom": 0}]}, "ground_state": {"method": "r²SCAN", "program": "dft", "energy_above_hull_meV_per_atom": 27}, "notes_on_the_results": {"notes": ["By their coarse meshes of k-points, the list's energies can be several meV off.", "The magnetic order is undecided, since the states that were compared may fill their orbitals differently. The values are for the one that ends lowest.", "This is the lowest state found from nine collinear starts. The list's distances and energies, per Ce, are from rougher runs with fewer k-points, on the structure relaxed from parallel spins. With the two compared states relaxed and with the full k-points, the best other state lies 81 meV per Ce higher. The list leaves out further states, from −87 up.", "The rougher runs and the final ones disagree by far more than their k-points explain, so they probably reached different fillings of the orbitals. So the differences from parallel spins in the list aren't couplings of the spins, and the order is in doubt."]}}